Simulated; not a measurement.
{"subject": "Diffusion of Ag in place of Al, with one Al vacancy, along the (112)[1-10] symmetric tilt boundary of CuAl2 (θ phase)", "series": ["Vacancies, alone or with a guest, diffusing along the (112)[1-10] symmetric tilt boundary of CuAl2 (θ phase), in which the moving element changes", "Diffusion of Ag in place of Al, with one Al vacancy, along grain boundaries of CuAl2 (θ phase), in which the boundary changes"], "method": "Plane-wave PAW r²SCAN, at a cutoff of 450 eV, with no spin–orbit coupling, zero-point energy, tunnelling or entropy. The periodic cell has 138 sites and one defect, 9.8 Å from its images. Its size is fixed, as are the atoms at its second boundary, 12.1 Å away. The perfect crystal's cell has 96 sites, and meshes that are about as dense. A learned potential proposed the defect's forms and the hops between them, some of several atoms at once, within about 4.5 Å of the boundary. An optimiser of ours then relaxed on r²SCAN's forces the forms that might be lowest, and the forms and saddles of the lowest routes, aiming at 0.03 eV/Å, on 6 k-points and with a Gaussian smearing of 0.25 eV. Those runs had no spin. It passed by those of the host's hops that the potential, corrected by the case's DFT results, put about 0.3 eV or more under their route's top. For some lesser hop it found only a path that stays under the route's top, and no saddle. Hops in which atoms pass from site to site in a ring round the cell, or that take an antisite about half its width from the rest of the defect, were left out. Each relaxed hop was traced from end to end, in steps that move no atom by more than about 1 Å, so a short one may have no points but its ends and its top. No frequencies were calculated. Each energy is a single point on 31 k-points, with a search for lower electronic states, extrapolated from a smearing of 0.15 eV. There the program solves a few k-points and interpolates to the rest, and the search's trials take a coarser mesh. The other methods are such single points on r²SCAN's deciding structures, on 31 k-points, scaled to their own volume of CuAl2: PBEsol (360 eV, lengths × 1.0011) and RPBE (360 eV, lengths × 1.0199). Lengths, charges and moments are r²SCAN's. A route is a chain of hops that carries Ag on without end, at least partly along the named direction, and its migration barrier is its highest point over that defect's lowest form. A guest and its vacancy or extra atom travel together, within about half the cell's width, so routes on which they part are left out. Of the host's atoms only Al was sent from site to site, so forms and routes with antisites weren't sought, though any that turned up count. They could raise or lower the barrier. Each migration barrier counts from the lowest state in its own cell, so where the boundary binds the mover it can have a higher one than the crystal and still carry more.", "known_errors": "In random cases without a gap, a second search, twice as hard and on another potential, changed the easiest direction's value by 0.03 eV on average (2% of the mean value), and by over 0.1 eV in 4 of 32, and the other direction's by 0.02 eV on average (1% of the mean value), and by over 0.1 eV in 3 of 32. In tests, mostly of metals' grain boundaries, a new search in a cell of about twice the area changed the easiest direction's value by 0.15 eV on average (8% of the mean value), and by over 0.1 eV in 7 of 12, and the other direction's by 0.13 eV on average (6% of the mean value), and by over 0.1 eV in 3 of 11. One ordered boundary or interface at 0 K isn't a real one, which is more disordered and has many routes. ", "lab_check": "Too few measurements could be compared to pass or fail our migration barriers in conducting compounds. The mean error of r²SCAN was 1.56 eV for 3 loosely measured activation energies of guests in films of TiN (205% of their size, with all of ours too high). Such measurements disagree widely, and a film may have open gaps between its grains.", "clean_boundary": {"method": "r²SCAN", "crystal": "θ phase", "disorientation_deg": 59.03, "energy_J_m2": 0.232, "excess_volume_A": 0.06, "roomiest_hole_radius_A": 2.33, "roomiest_hole_radius_in_the_bulk_A": 1.85, "repeat_in_coincidence_cells": 2, "found_by": "A search of 14,672 trials on interatomic potentials, ranked by the learned PET-MAD, varied the grains' slide, the boundary's number of atoms and its repeat, at the crystal's composition. r²SCAN relaxed the lowest candidates, and this is the lowest of those that ended soundly, or the simplest that ties with it."}, "doubts": ["At the boundary a lone Al vacancy's lowest form has antisites in r²SCAN. Those weren't sought systematically beside the guest, so the pair may be only metastable, and its values don't compare with that vacancy's.", "Some of these results are doubtful; see the notes after them."], "in_the_perfect_crystal": [{"defect": "Ag in place of Al, with one Al vacancy", "searched": {"PET-MAD": {"starts": 122, "forms": 24, "paths": 81}, "r²SCAN": {"forms": 5, "paths": 6, "further_tops_looked_at": 2}}, "forms": [{"form": "A", "Ag": {"neighbours_A": {"Cu": [2.76, 2.76, 2.76, 2.76], "Al": [2.91, 2.91, 2.92, 2.92, 3.04, 3.04, 3.07, 3.07]}, "next_atom_beyond_those_A": 3.62, "Voronoi_volume_A3": 19.2, "from_the_nearest_Al_site_A": 0.48, "Bader_charge_e": -0.27}, "emptiest_Al_site_before_it_was_emptied": {"neighbours_A": {"Cu": [2.56, 2.56, 2.56, 2.56], "Al": [2.7, 2.85, 2.85, 3.07, 3.07, 3.07, 3.07, 3.19, 3.19, 3.19, 3.19]}, "next_atom_beyond_those_A": 4.24, "Voronoi_volume_A3": 15.6}, "nearest_atom_to_that_site_now_A": 2.22, "Ag_to_that_A": 2.22, "over_the_lowest_form_eV": {"r²SCAN": 0.0}}, {"form": "B", "Ag": {"neighbours_A": {"Cu": [2.62, 2.62, 2.69, 2.7], "Al": [2.71, 2.91, 2.92, 2.92, 3.16, 3.17, 3.2, 3.2, 3.22, 3.23]}, "next_atom_beyond_those_A": 4.14, "Voronoi_volume_A3": 17.5, "from_the_nearest_Al_site_A": 0.17, "Bader_charge_e": -0.47}, "emptiest_Al_site_before_it_was_emptied": {"neighbours_A": {"Cu": [2.56, 2.56, 2.56, 2.56], "Al": [2.7, 2.85, 2.85, 3.07, 3.07, 3.07, 3.07, 3.19, 3.19, 3.19, 3.19]}, "next_atom_beyond_those_A": 4.24, "Voronoi_volume_A3": 15.6}, "nearest_atom_to_that_site_now_A": 2.61, "Ag_to_that_A": 2.71, "over_the_lowest_form_eV": {"r²SCAN": 0.19}}, {"form": "C", "Ag": {"neighbours_A": {"Al": [2.67, 2.89, 2.89, 2.99, 3.0, 3.0, 3.0, 3.12, 3.13, 3.34, 3.34], "Cu": [2.67, 2.67, 2.68, 2.68]}, "next_atom_beyond_those_A": 4.1, "Voronoi_volume_A3": 16.1, "from_the_nearest_Al_site_A": 0.18, "Bader_charge_e": -0.61}, "emptiest_Al_site_before_it_was_emptied": {"neighbours_A": {"Cu": [2.56, 2.56, 2.56, 2.56], "Al": [2.7, 2.85, 2.85, 3.07, 3.07, 3.07, 3.07, 3.19, 3.19, 3.19, 3.19]}, "next_atom_beyond_those_A": 4.24, "Voronoi_volume_A3": 15.6}, "nearest_atom_to_that_site_now_A": 2.59, "Ag_to_that_A": 5.42, "over_the_lowest_form_eV": {"r²SCAN": 0.27}}, {"form": "D", "Ag": {"neighbours_A": {"Cu": [2.66, 2.66, 2.67, 2.67], "Al": [2.66, 2.91, 2.92, 3.01, 3.01, 3.02, 3.02, 3.15, 3.15, 3.25, 3.26]}, "next_atom_beyond_those_A": 4.14, "Voronoi_volume_A3": 16.1, "from_the_nearest_Al_site_A": 0.09, "Bader_charge_e": -0.58}, "emptiest_Al_site_before_it_was_emptied": {"neighbours_A": {"Cu": [2.56, 2.56, 2.56, 2.56], "Al": [2.7, 2.85, 2.85, 3.07, 3.07, 3.07, 3.07, 3.19, 3.19, 3.19, 3.19]}, "next_atom_beyond_those_A": 4.24, "Voronoi_volume_A3": 15.6}, "nearest_atom_to_that_site_now_A": 2.59, "Ag_to_that_A": 4.79, "over_the_lowest_form_eV": {"r²SCAN": 0.28}}], "main_hops": [{"hop": 1, "between_forms": ["B", "B"], "atoms_that_move_A": [["Ag", 2.58]], "Ag_at_the_top": {"neighbours_A": {"Cu": [2.46, 2.47], "Al": [2.76, 2.76, 2.77, 2.77]}, "next_atom_beyond_those_A": 3.23, "Voronoi_volume_A3": 19.6, "Bader_charge_e": -0.42}, "top_over_its_two_ends_eV": {"r²SCAN": [0.42, 0.42]}, "top_over_the_lowest_form_eV": {"r²SCAN": 0.61}}, {"hop": 2, "between_forms": ["B", "D"], "atoms_that_move_A": [["Al", 2.64]], "Al_at_the_top": {"neighbours_A": {"Cu": [2.33, 2.33]}, "next_atom_beyond_those_A": 2.76, "Voronoi_volume_A3": 19.1, "Bader_charge_e": 1.22}, "top_over_its_two_ends_eV": {"r²SCAN": [0.58, 0.48]}, "top_over_the_lowest_form_eV": {"r²SCAN": 0.76}}, {"hop": 3, "between_forms": ["C", "D"], "atoms_that_move_A": [["Al", 2.62]], "Al_at_the_top": {"neighbours_A": {"Al": [2.8, 2.8, 2.81, 2.81, 2.94, 2.95], "Cu": [3.19, 3.19, 3.19, 3.19, 3.21, 3.21, 3.21, 3.22]}, "next_atom_beyond_those_A": 3.7, "Voronoi_volume_A3": 19.9, "Bader_charge_e": 0.46}, "top_over_its_two_ends_eV": {"r²SCAN": [0.53, 0.51]}, "top_over_the_lowest_form_eV": {"r²SCAN": 0.79}}, {"hop": 4, "between_forms": ["C", "one that isn't listed"], "atoms_that_move_A": [["Al", 2.62]], "Al_at_the_top": {"neighbours_A": {"Cu": [2.33, 2.33]}, "next_atom_beyond_those_A": 2.78, "Voronoi_volume_A3": 19.1, "Bader_charge_e": 1.24}, "top_over_the_lowest_form_eV": {"r²SCAN": 0.8}}], "lowest_route_in_any_direction": {"hops_in_a_repeat": 10, "repeat_A": 4.87, "highest_hop": 4, "migration_barrier_eV": {"r²SCAN": 0.8, "PBEsol": 0.69, "RPBE": 0.77}}}], "at_the_boundary": [{"defect": "Ag in place of Al, with one Al vacancy", "searched": {"PET-MAD": {"starts": 732, "forms": 473, "paths": 666}, "r²SCAN": {"forms": 36, "paths": 20, "further_tops_looked_at": 10}}, "forms": [{"form": "A", "Ag": {"height_A": 0.44, "neighbours_A": {"Al": [2.59, 2.61, 2.65, 2.73, 2.76, 2.85, 2.9, 2.93], "Cu": [2.68, 2.73, 2.74]}, "next_atom_beyond_those_A": 4.08, "Voronoi_volume_A3": 15.5, "from_the_nearest_Al_site_A": 1.98}, "emptiest_Al_site_before_it_was_emptied": {"height_A": 0.2, "neighbours_A": {"Cu": [2.45, 2.46, 2.54], "Al": [2.72, 2.76, 2.81, 2.84, 2.84, 2.87, 2.9, 3.06]}, "next_atom_beyond_those_A": 3.19, "Voronoi_volume_A3": 14.9}, "nearest_atom_to_that_site_now_A": 1.1, "Ag_to_that_A": 4.13, "host_atoms_well_off_their_sites": 7, "over_the_lowest_form_eV": {"r²SCAN": 0.0}}, {"form": "B", "Ag": {"height_A": 0.15, "neighbours_A": {"Al": [2.5, 2.68, 2.69, 2.7, 2.76, 3.11, 3.19], "Cu": [2.61, 2.68, 2.8, 2.96]}, "next_atom_beyond_those_A": 3.3, "Voronoi_volume_A3": 15.6, "from_the_nearest_Al_site_A": 0.53}, "antisites": ["Cu on Al, 2.5 Å from the empty site"], "atoms_between_sites": ["Al", "Al", "Al", "Al", "Al", "Cu"], "element_of_the_empty_site": "Cu", "emptiest_Al_site_before_it_was_emptied": {"height_A": 0.22, "neighbours_A": {"Cu": [2.43, 2.46, 2.49], "Al": [2.66, 2.68, 2.82, 2.92, 2.94, 2.96, 2.99, 3.01, 3.06]}, "next_atom_beyond_those_A": 3.76, "Voronoi_volume_A3": 14.9}, "nearest_atom_to_that_site_now_A": 0.23, "Ag_to_that_A": 2.74, "host_atoms_well_off_their_sites": 6, "over_the_lowest_form_eV": {"r²SCAN": 0.04}}, {"form": "C", "Ag": {"height_A": 0.3, "neighbours_A": {"Al": [2.53, 2.67, 2.68, 2.68, 2.75, 2.97], "Cu": [2.62, 2.7, 2.77, 3.0, 3.11]}, "next_atom_beyond_those_A": 3.48, "Voronoi_volume_A3": 15.7, "from_the_nearest_Al_site_A": 0.34}, "antisites": ["Cu on Al, 5.2 Å from the empty site"], "atoms_between_sites": ["Al", "Al", "Al", "Al", "Al", "Cu"], "element_of_the_empty_site": "Al", "emptiest_Al_site_before_it_was_emptied": {"height_A": 0.22, "neighbours_A": {"Cu": [2.43, 2.46, 2.49], "Al": [2.66, 2.68, 2.82, 2.92, 2.94, 2.96, 2.99, 3.01, 3.06]}, "next_atom_beyond_those_A": 3.76, "Voronoi_volume_A3": 14.9}, "nearest_atom_to_that_site_now_A": 0.21, "Ag_to_that_A": 2.91, "host_atoms_well_off_their_sites": 7, "over_the_lowest_form_eV": {"r²SCAN": 0.06}}, {"form": "D", "Ag": {"height_A": 0.4, "neighbours_A": {"Al": [2.51, 2.69, 2.7, 2.8, 2.95], "Cu": [2.62, 2.69, 2.7, 2.72, 2.73]}, "next_atom_beyond_those_A": 3.64, "Voronoi_volume_A3": 16.4, "from_the_nearest_Al_site_A": 0.25}, "emptiest_Al_site_before_it_was_emptied": {"height_A": 1.85, "neighbours_A": {"Cu": [2.45, 2.49, 2.56, 2.64], "Al": [2.61, 2.73, 2.75, 2.94, 2.97, 3.07]}, "next_atom_beyond_those_A": 3.11, "Voronoi_volume_A3": 15.3}, "nearest_atom_to_that_site_now_A": 1.85, "Ag_to_that_A": 2.38, "over_the_lowest_form_eV": {"r²SCAN": 0.88}}, {"form": "E", "Ag": {"height_A": 1.76, "neighbours_A": {"Al": [2.61, 2.83, 2.88, 2.92, 3.05, 3.06], "Cu": [2.63, 2.64, 2.67, 2.73]}, "next_atom_beyond_those_A": 3.33, "Voronoi_volume_A3": 17.5, "from_the_nearest_Al_site_A": 0.26}, "emptiest_Al_site_before_it_was_emptied": {"height_A": 0.24, "neighbours_A": {"Cu": [2.45, 2.46, 2.65, 2.66, 2.87], "Al": [2.61, 2.61, 2.72, 2.9, 3.06, 3.06]}, "next_atom_beyond_those_A": 3.51, "Voronoi_volume_A3": 15.3}, "nearest_atom_to_that_site_now_A": 1.82, "Ag_to_that_A": 2.43, "over_the_lowest_form_eV": {"r²SCAN": 0.91}}], "main_hops": [{"hop": 1, "between_forms": ["one that isn't listed", "one that isn't listed"], "atoms_that_move_A": [["Al", 2.57], ["Ag", 2.37], ["Al", 1.55]], "Ag_at_the_top": {"height_A": 0.1, "neighbours_A": {"Al": [2.49, 2.53, 2.6, 2.67, 2.8, 2.88, 2.89, 3.26], "Cu": [2.56, 2.67, 2.83]}, "next_atom_beyond_those_A": 3.77, "Voronoi_volume_A3": 14.9}, "top_over_the_lowest_form_eV": {"r²SCAN": 1.17}}, {"hop": 2, "between_forms": ["one that isn't listed", "one that isn't listed"], "atoms_that_move_A": [["Ag", 2.94]], "Ag_at_the_top": {"height_A": 0.41, "neighbours_A": {"Cu": [2.5, 2.5, 2.66, 2.69], "Al": [2.54, 2.56, 2.69]}, "next_atom_beyond_those_A": 3.41, "Voronoi_volume_A3": 18.0}, "top_over_the_lowest_form_eV": {"r²SCAN": 1.19}}, {"hop": 3, "between_forms": ["one that isn't listed", "one that isn't listed"], "atoms_that_move_A": [["Al", 2.69], ["Ag", 0.91]], "Ag_at_the_top": {"height_A": 0.1, "neighbours_A": {"Cu": [2.61, 2.61, 2.68], "Al": [2.67, 2.69, 2.69, 2.71, 2.72, 2.81, 2.88]}, "next_atom_beyond_those_A": 3.36, "Voronoi_volume_A3": 15.4}, "top_over_the_lowest_form_eV": {"r²SCAN": 1.2}}, {"hop": 4, "between_forms": ["D", "E"], "atoms_that_move_A": [["Ag", 2.19]], "Ag_at_the_top": {"height_A": 0.78, "neighbours_A": {"Al": [2.55, 2.72, 2.85, 3.03], "Cu": [2.57, 2.63, 2.86]}, "next_atom_beyond_those_A": 3.21, "Voronoi_volume_A3": 19.1}, "top_over_its_two_ends_eV": {"r²SCAN": [0.33, 0.31]}, "top_over_the_lowest_form_eV": {"r²SCAN": 1.22}}], "lowest_route_along_[1-10]": {"hops_in_a_repeat": 28, "repeat_A": {"[1-10]": 8.49, "[11-1]": 4.88}, "highest_hop": 4, "migration_barrier_eV": {"r²SCAN": 1.22, "PBEsol": 1.2, "RPBE": 1.05}}, "lowest_route_along_[11-1]": {"hops_in_a_repeat": 28, "repeat_A": {"[1-10]": 8.49, "[11-1]": 4.88}, "highest_hop": 4, "migration_barrier_eV": {"r²SCAN": 1.22, "PBEsol": 1.2, "RPBE": 1.05}}}], "result": {"in the perfect crystal": {"migration_barrier_eV": {"r²SCAN": 0.8, "PBEsol": 0.69, "RPBE": 0.77}}, "along [1-10]": {"migration_barrier_eV": {"r²SCAN": 1.22, "PBEsol": 1.2, "RPBE": 1.05}}, "along [11-1]": {"migration_barrier_eV": {"r²SCAN": 1.22, "PBEsol": 1.2, "RPBE": 1.05}}, "easiest_top_over_the_lowest_state_in_the_perfect_crystal_eV": {"r²SCAN": -0.01, "PBEsol": -0.19, "RPBE": -0.07}, "easiest_direction_less_the_perfect_crystal_eV": {"r²SCAN": 0.42, "PBEsol": 0.51, "RPBE": 0.27}, "with_the_segregation_energy_counted": {"about": "That difference plus the segregation energy is the change in the activation energy of the flux that this defect carries, while it's dilute and in equilibrium with the perfect crystal. A strongly bound one soon fills its sites, and then gains less. Another defect may carry more.", "easiest_direction_less_the_perfect_crystal_eV": {"r²SCAN": -0.81, "PBEsol": -0.88, "RPBE": -0.84}, "agreement": "The methods agree on the sign. In r²SCAN, PBEsol and RPBE that flux has a lower activation energy along the boundary. They span 0.07 eV, or 8% of the largest."}, "log10_rates": {"about": "The common logarithm of (kT/h) exp(−E/kT), per second, with that migration barrier as E. The prefactor is assumed, and entropies and correlation are left out, so it may be off by a few powers of ten. It's for a defect that is already there.", "at_100_C": {"easiest direction": {"r²SCAN": -3.6, "PBEsol": -3.3, "RPBE": -1.3, "spread": 2.3}, "perfect crystal": {"r²SCAN": 2.1, "PBEsol": 3.6, "RPBE": 2.5, "spread": 1.5}}, "at_400_C": {"easiest direction": {"r²SCAN": 4.0, "PBEsol": 4.2, "RPBE": 5.3, "spread": 1.3}, "perfect crystal": {"r²SCAN": 7.2, "PBEsol": 8.0, "RPBE": 7.4, "spread": 0.8}}}}, "structures": {"of": "Ag in place of Al, with one Al vacancy, at the boundary, relaxed in r²SCAN", "cell_A": [[8.4873, 4.8752, 0.0], [0.0, 9.7504, 0.0], [0.0, 0.0, 24.1337]], "boundary_at_z_A": 12.07, "symbols": "Cu Cu Cu Cu Cu Cu Cu Cu Cu Cu Cu Al Al Al Al Al Al Al Al Al Al Al Al Al Al Al Cu Cu Cu Cu Cu Cu Cu Cu Cu Cu Cu Cu Cu Cu Cu Cu Cu Cu Cu Cu Cu Cu Cu Cu Cu Cu Cu Cu Cu Cu Cu Cu Cu Cu Cu Al Al Al Al Al Al Al Al Al Al Al Al Al Al Al Al Al Al Al Al Al Al Al Al Al Al Al Al Al Al Al Al Al Al Al Al Al Al Al Al Al Al Al Al Al Al Al Al Al Al Al Al Al Al Al Al Al Al Al Al Al Al Al Al Al Al Al Al Al Al Al Al Al Al Al Ag", "lowest_form_A": [[2.21, 10.49, 0.03], [5.4, 8.66, 0.21], [7.33, 7.24, 1.54], [7.44, 12.09, 1.56], [3.24, 7.19, 1.64], [3.24, 2.31, 1.65], [5.28, 12.27, 22.18], [5.28, 7.36, 22.19], [1.08, 7.25, 22.24], [1.07, 2.35, 22.29], [2.49, 5.52, 24.07], [5.26, 6.21, 0.24], [5.37, 11.35, 0.3], [1.02, 3.48, 0.87], [1.04, 8.43, 1.06], [6.68, 4.68, 1.79], [3.84, 9.62, 1.83], [6.82, 9.65, 1.85], [3.94, 4.65, 1.85], [4.6, 9.84, 22.17], [7.44, 8.48, 22.81], [7.35, 13.24, 23.09], [3.24, 3.05, 23.46], [3.14, 7.98, 23.46], [8.26, 5.86, 23.91], [8.46, 10.73, 23.94], [7.44, 6.03, 3.76], [7.48, 10.92, 3.81], [3.22, 6.01, 3.8], [3.21, 10.9, 3.82], [7.47, 4.82, 5.88], [7.48, 9.7, 5.9], [3.22, 9.7, 5.88], [3.22, 4.82, 5.87], [7.48, 13.38, 8.0], [7.48, 8.51, 8.0], [3.22, 8.5, 7.96], [3.22, 3.65, 7.94], [3.24, 2.44, 10.02], [3.22, 7.33, 10.11], [7.49, 7.32, 10.16], [7.49, 12.18, 10.18], [7.5, 8.75, 12.29], [7.39, 3.87, 12.31], [3.15, 6.09, 12.45], [1.01, 7.37, 13.52], [0.96, 2.51, 13.54], [5.17, 7.25, 13.65], [5.33, 12.14, 13.7], [1.04, 8.61, 15.79], [1.02, 3.73, 15.82], [5.19, 8.59, 15.8], [5.19, 3.72, 15.8], [1.0, 9.78, 17.93], [1.01, 4.9, 17.94], [5.23, 4.91, 17.94], [5.23, 9.79, 17.96], [1.0, 1.24, 20.02], [1.0, 6.11, 20.02], [5.25, 6.14, 20.04], [5.24, 11.0, 20.06], [1.12, 5.89, 2.4], [1.07, 1.11, 2.41], [5.34, 12.12, 3.08], [5.32, 7.29, 3.1], [8.24, 13.32, 3.79], [8.24, 8.42, 3.8], [2.41, 3.54, 3.82], [2.43, 8.41, 3.82], [5.35, 4.74, 4.47], [5.35, 9.62, 4.48], [1.08, 1.22, 5.23], [1.11, 6.1, 5.24], [6.71, 7.26, 5.89], [6.71, 12.14, 5.9], [3.98, 7.26, 5.88], [3.99, 2.39, 5.88], [1.1, 8.44, 6.58], [1.1, 3.57, 6.56], [5.36, 4.88, 7.3], [5.35, 9.76, 7.3], [8.22, 10.96, 8.02], [8.22, 6.08, 8.0], [2.44, 10.96, 7.96], [2.44, 6.09, 7.97], [5.36, 7.23, 8.59], [5.37, 12.11, 8.6], [1.11, 8.6, 9.43], [1.1, 3.77, 9.4], [6.74, 9.8, 10.06], [6.77, 4.92, 10.06], [3.99, 9.81, 9.98], [4.04, 4.99, 9.96], [1.15, 6.11, 10.81], [5.28, 12.68, 11.3], [5.34, 7.74, 11.27], [1.12, 1.21, 10.69], [2.93, 8.49, 12.29], [2.54, 3.77, 11.93], [7.39, 11.17, 12.53], [7.34, 6.28, 12.53], [0.98, 9.81, 13.52], [5.04, 4.82, 13.46], [1.06, 4.97, 13.64], [5.24, 9.71, 13.48], [7.35, 8.23, 14.66], [7.37, 13.17, 14.68], [3.1, 2.46, 15.1], [3.08, 7.29, 15.09], [0.26, 1.29, 15.87], [0.26, 6.19, 15.91], [6.0, 11.01, 15.89], [5.97, 6.12, 15.86], [3.12, 9.88, 16.5], [3.11, 5.0, 16.5], [7.36, 13.41, 17.35], [7.35, 8.54, 17.33], [1.77, 7.36, 17.92], [1.77, 2.47, 17.92], [4.49, 7.36, 17.93], [4.48, 12.23, 17.94], [7.37, 6.19, 18.58], [7.36, 11.05, 18.59], [3.12, 9.72, 19.34], [3.13, 4.85, 19.36], [0.2, 3.61, 20.0], [0.21, 8.5, 20.0], [6.02, 3.67, 20.04], [6.01, 8.56, 20.05], [3.13, 7.39, 20.69], [3.12, 2.5, 20.69], [7.37, 5.95, 21.37], [7.39, 10.94, 21.39], [1.72, 4.75, 21.91], [1.75, 9.66, 21.92], [4.55, 4.92, 22.08], [3.19, 1.31, 12.5]], "top_of_the_easiest_route_A": [[2.21, 10.49, 0.03], [5.4, 8.66, 0.21], [7.33, 7.24, 1.54], [7.44, 12.09, 1.56], [3.24, 7.19, 1.64], [3.24, 2.31, 1.65], [5.28, 12.27, 22.18], [5.28, 7.36, 22.19], [1.08, 7.25, 22.24], [1.07, 2.35, 22.29], [2.49, 5.52, 24.07], [5.26, 6.21, 0.24], [5.37, 11.35, 0.3], [1.02, 3.48, 0.87], [1.04, 8.43, 1.06], [6.68, 4.68, 1.79], [3.84, 9.62, 1.83], [6.82, 9.65, 1.85], [3.94, 4.65, 1.85], [4.6, 9.84, 22.17], [7.44, 8.48, 22.81], [7.35, 13.24, 23.09], [3.24, 3.05, 23.46], [3.14, 7.98, 23.46], [8.26, 5.86, 23.91], [8.46, 10.73, 23.94], [7.45, 6.04, 3.75], [7.49, 10.93, 3.8], [3.23, 6.01, 3.82], [3.23, 10.9, 3.84], [7.48, 4.86, 5.87], [7.48, 9.73, 5.88], [3.23, 9.7, 5.93], [3.24, 4.83, 5.92], [7.48, 13.41, 7.97], [7.49, 8.54, 7.97], [3.24, 8.51, 8.02], [3.26, 3.66, 8.03], [3.2, 2.42, 10.13], [3.19, 7.26, 10.11], [7.45, 7.4, 10.22], [7.38, 12.27, 10.2], [6.41, 8.98, 12.15], [6.1, 4.2, 12.01], [3.12, 6.65, 12.52], [0.99, 7.4, 13.64], [1.08, 2.56, 13.71], [5.36, 7.34, 13.77], [5.24, 12.34, 13.72], [0.98, 8.6, 15.82], [1.0, 3.74, 15.85], [5.22, 8.61, 15.85], [5.24, 3.74, 15.88], [1.0, 9.78, 17.91], [1.0, 4.92, 17.93], [5.24, 4.94, 17.96], [5.24, 9.81, 17.95], [1.0, 1.23, 20.0], [0.99, 6.11, 20.01], [5.26, 6.14, 20.05], [5.25, 11.0, 20.06], [1.13, 5.88, 2.4], [1.09, 1.11, 2.42], [5.35, 12.13, 3.08], [5.32, 7.3, 3.1], [8.25, 13.34, 3.78], [8.25, 8.43, 3.8], [2.43, 3.54, 3.84], [2.44, 8.41, 3.84], [5.36, 4.74, 4.47], [5.36, 9.62, 4.48], [1.1, 1.24, 5.23], [1.12, 6.11, 5.24], [6.72, 7.29, 5.89], [6.71, 12.17, 5.88], [3.99, 7.26, 5.91], [4.0, 2.4, 5.92], [1.11, 8.46, 6.55], [1.12, 3.58, 6.54], [5.36, 4.94, 7.3], [5.36, 9.81, 7.32], [8.26, 11.02, 7.96], [8.29, 6.15, 7.96], [2.47, 10.98, 8.01], [2.46, 6.09, 8.0], [5.36, 7.28, 8.64], [5.35, 12.13, 8.67], [1.1, 8.61, 9.35], [1.11, 3.83, 9.32], [6.73, 9.85, 9.89], [6.69, 5.02, 9.85], [3.79, 9.69, 10.16], [3.85, 4.83, 10.26], [1.09, 6.28, 11.02], [1.13, 1.3, 10.83], [5.26, 11.47, 11.44], [5.28, 6.84, 11.38], [0.08, 8.78, 11.85], [0.29, 3.88, 11.84], [3.14, 3.12, 12.44], [7.39, 11.1, 13.11], [7.5, 6.29, 12.88], [1.64, 9.91, 13.75], [4.55, 5.04, 13.84], [1.78, 5.05, 13.87], [7.37, 8.68, 14.5], [7.34, 13.63, 14.42], [3.15, 2.47, 15.18], [3.14, 7.43, 15.03], [0.24, 1.32, 15.83], [0.19, 6.2, 15.84], [5.93, 11.04, 15.79], [6.03, 6.2, 15.9], [3.12, 9.87, 16.48], [3.12, 5.08, 16.51], [7.36, 13.4, 17.26], [7.35, 8.54, 17.28], [1.76, 7.36, 17.91], [1.78, 2.47, 17.92], [4.47, 7.37, 17.96], [4.49, 12.25, 17.96], [7.37, 6.18, 18.58], [7.36, 11.06, 18.58], [3.12, 9.72, 19.33], [3.12, 4.86, 19.36], [0.2, 3.61, 19.98], [0.21, 8.49, 19.99], [6.03, 3.68, 20.04], [6.01, 8.56, 20.05], [3.13, 7.39, 20.68], [3.12, 2.5, 20.68], [7.38, 5.94, 21.37], [7.39, 10.93, 21.4], [1.72, 4.75, 21.9], [1.75, 9.66, 21.92], [4.54, 4.93, 22.08], [3.97, 9.37, 12.85]]}, "notes_on_the_results": {"doubts": ["For Ag in place of Al, with one Al vacancy, at the boundary: its route along [1-10] passes a form with an atom on another element's site, and such routes weren't sought systematically.", "For Ag in place of Al, with one Al vacancy, at the boundary: its route along [11-1] passes a form with an atom on another element's site, and such routes weren't sought systematically."]}, "run_times": ["search for forms and paths on the learned potential PET-MAD (137 atoms): 4,744 s on 16 vCPUs (Intel Xeon).", "r²SCAN relaxations of forms, paths and saddles in the DFT code, 16 runs (137 atoms): 13 to 111 s each on one H100.", "force constants on the learned potential PET-MAD, from which DFT's optimiser starts, 14 runs (137 atoms): 37 to 345 s each on 8 vCPUs (AMD EPYC, Intel Xeon).", "search for forms and paths on the learned potential PET-MAD, 12 runs (95 to 137 atoms): 2 to 890 s each on 8 vCPUs (AMD EPYC, Intel Xeon).", "r²SCAN single point, with a search for lower electronic states, in the DFT code, 9 runs (137 atoms): 28 to 45 s each on one H100.", "PBEsol stresses of the perfect crystal, for its lattice, in the DFT code (6 atoms): 51 s on 16 vCPUs (AMD EPYC).", "PBEsol single point, with a search for lower electronic states, in the DFT code, 4 runs (137 atoms): 16 to 19 s each on one H100.", "RPBE stresses of the perfect crystal, for its lattice, in the DFT code (6 atoms): 49 s on 16 vCPUs (AMD EPYC).", "RPBE single point, with a search for lower electronic states, in the DFT code, 5 runs (137 to 138 atoms): 16 to 19 s each on one H100.", "r²SCAN single point, with a search for lower electronic states, in the DFT code (138 atoms): 25 s on one H200.", "PBEsol single point, with a search for lower electronic states, in the DFT code (138 atoms): 15 s on one H200.", "r²SCAN relaxations of forms, paths and saddles in the DFT code, 11 runs (95 atoms): 98 to 429 s each on 8 vCPUs (AMD EPYC 9755).", "r²SCAN single point, with a search for lower electronic states, in the DFT code, 9 runs (95 to 96 atoms): 247 to 496 s each on 8 vCPUs (AMD EPYC, AMD EPYC 9755).", "PBEsol single point, with a search for lower electronic states, in the DFT code, 4 runs (95 to 96 atoms): 120 to 223 s each on 8 vCPUs (AMD EPYC, AMD EPYC 9755).", "RPBE single point, with a search for lower electronic states, in the DFT code, 4 runs (95 to 96 atoms): 129 to 212 s each on 8 vCPUs (AMD EPYC, AMD EPYC 9755)."]}